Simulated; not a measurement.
{"material": "A free film of polar orthorhombic (Pca2₁) HfO2 with (001) faces, 6 layers of cations thick, in a 1×2 cell, at its crystal's own lattice, with 2 × (OH⁻ added on the polarisation's positive face and H⁺ added on its negative one) in the cell, doped with 1 × (1 Y for Hf and 1 interstitial H) in the cell", "series": ["A free film of polar orthorhombic (Pca2₁) HfO2 with (001) faces, 6 layers of cations thick, in a 1×2 cell, at its crystal's own lattice, with 2 × (OH⁻ added on the polarisation's positive face and H⁺ added on its negative one) in the cell, doped with 1 × (a dopant's neutral group) in the cell. What changes is the dopant.", "A free film of HfO2, 6 layers of cations thick, with 4 in each, at its crystal's own lattice, doped with 1 × (1 Y for Hf and 1 interstitial H) in the cell. What changes is the phase and its face.", "A free film of a compound in the phase polar orthorhombic (Pca2₁) with (001) faces, 6 layers of cations thick, in a 1×2 cell, at its crystal's own lattice, with 2 × (OH⁻ added on the polarisation's positive face and H⁺ added on its negative one) in the cell, doped with 1 × (1 Y for the host's cation and 1 interstitial H) in the cell. What changes is the compound."], "method": "Plane-wave PAW DFT in VASP 6.6.1, with static nuclei and a 600 eV cutoff, on a neutral periodic film of Hf23YO50H5 with 14 Å of vacuum and a dipole correction. It was cut from the crystal's r²SCAN+rVV10 structure (indexed on a cell of 5.225, 5.015 and 5.038 Å at 90.0°, 90.0° and 90.0°), with a face of 5.015 × 10.449 Å at 90.0°. Energies are on a 2×1 k-mesh that is shifted off Γ. Levels are on a 2×1 one with Γ, which can miss a band's edge, and so are HSE06's energies, as differences from r²SCAN+rVV10's. One-shot HSE06 is HSE06's energy and levels on r²SCAN+rVV10's orbitals, without self-consistency. There is no vibrational energy, substrate or electrode. The cell has 24 cation sites, 4 in each layer, so the dopants aren't dilute. At each depth the learned potential PET-MAD, with an electrostatic term of ours, searched their sites and surroundings, from the undoped film's r²SCAN+rVV10 structure. The dopants stay in the named layers of cations, or for an anion beside them, and anything that only balances their charge may lie about a layer further. The middle is only 2 layers under a face's, so it isn't the bulk. It is both central layers, which dopants may share, so the sign of the vacuum's step there can depend on which the search took. The faces' water and hydroxyls start as in the undoped film. Their protons may move, and their O may be replaced or taken, but they weren't otherwise searched again. A vacancy is the undoped film's site that ends empty, so one at an adsorbed water's or hydroxyl's place means that this has filled the vacancy in the lattice. r²SCAN+rVV10 relaxed the lowest few, with every atom free and steps from PET-MAD, and the other functionals' values are single points on the lowest that keeps the phase, or failing that the lowest. For the solution energy the undoped film takes up 1 cation of bixbyite Y2O3 and 0.5 H2O and gives off 1 cation of monoclinic HfO2, with molecules as free ones at 0 K. By our own mark, a doped film keeps its phase if the bonds of the half of its cations that lie furthest from the dopants are, as vectors, within 0.16 Å of the undoped film's on average.", "known_errors": ["r²SCAN+rVV10's segregation energies, against 4 estimated from annealed surfaces (Y in ZrO2 and Al2O3, Ca in MgO and Mg in Al2O3): 143% off on average (our mark is 50%), and 3 are too large in size; 4 of 4 have the right sign. This missed our marks. Their trends across dopants, and the solution energies, are unchecked.", "The crystals' ionisation energies in HSE06, one-shot or self-consistent, against 9 from photoemission on oxides and GaN: 7% off on average (our mark is 10%), and 3 are too large in size; the changes between them are 71% off (mark 50%), and 24 of 27 go the right way. This missed our marks.", "A search with twice the effort, from another seed, found a lower form, by over 0.05 eV a cell, in 3 of 35 of the dopants' depths that keep their phase. The largest gain was 1.05 eV a cell, or 70% of their mean solution energy.", "With hydrogen on the faces, the levels depend on which of several nearly tied arrangements is lowest. In 33 of our first 94 watered films with several forms, those within 0.1 eV of each other differed by over 0.5 eV in the vacuum's step, and by up to 1.9 eV, or 30% of an ionisation energy.", "In PBEsol, Quantum ESPRESSO's energies for each area differ from VASP's by 1.1% on average, in 82 of our bare films.", "On average over the 348 of our bare HfO2 films that had both, one-shot HSE06 differs from self-consistent HSE06 by 0.3% in the energy for each area, +0.05 eV (+0.6%) in the ionisation energy and +0.13 eV (+2.5%) in the gap.", "Another code, our DFT code, with its own PAW files, puts the polar, antipolar and tetragonal crystals' r²SCAN+rVV10 energies over the monoclinic's within 2.1 meV per cation of VASP's, and within 3.5%.", "A dopant's own empty level may be further off. One-shot gaps are wider than self-consistent ones by 10% in TiO2, 32% in CeO2, and within 5% of them in our other compounds that had both.", "A doped film often has several nearly tied forms, and which is lowest can change the vacuum's step by 1 eV, or as much as its whole size."], "doubts": ["Some of these results are doubtful; see the notes after them."], "thickness_at_the_crystal's_density_nm": 1.51, "the_polarisation's_positive_face": "bottom", "segregation_energy_eV_per_Y": {"about": "The film's energy with the dopants there, over that with them in its middle.", "in the top layer": {"r²SCAN+rVV10": -1.628, "r²SCAN": -1.537, "PBEsol": -1.306, "LDA": -1.344, "one-shot HSE06": -1.541, "methods_agree_on_the_sign": "yes"}, "in the bottom layer": {"r²SCAN+rVV10": -1.162, "r²SCAN": -1.113, "PBEsol": -0.89, "LDA": -0.827, "one-shot HSE06": -1.08, "methods_agree_on_the_sign": "yes"}}, "about_the_edges": "Against the vacuum beside each face. The film's own edges are its last filled and first empty levels, wherever in the film they lie.", "the_undoped_film's_own_edges_eV": {"r²SCAN+rVV10": {"top": {"ionisation_energy": 5.83, "electron_affinity": 1.64}, "bottom": {"ionisation_energy": 6.91, "electron_affinity": 2.72}, "gap": 4.19}, "one-shot HSE06": {"top": {"ionisation_energy": 6.58, "electron_affinity": 1.32}, "bottom": {"ionisation_energy": 7.66, "electron_affinity": 2.4}, "gap": 5.26}}, "about_the_sites": "Coordinations are Hoppe's effective ones, with their weighted bond lengths, and charges are Bader's.", "with_the_dopants": {"in the top layer": {"search": "PET-MAD relaxed 862 starts, of which 0 left the phase, and r²SCAN+rVV10 relaxed 3. Of PET-MAD's starts, 4 came from the forms that like dopants or hosts take. The others ended +0.05 and +0.10 eV from this one.", "r²SCAN+rVV10_change_in_the_bonds_far_from_them_A": 0.01, "that_change_in_each_layer_from_the_top_A": [0.25, 0.16, 0.04, 0.02, 0.0, 0.0], "solution_energy_eV_per_Y": {"r²SCAN+rVV10": -1.852, "r²SCAN": -1.701, "PBEsol": -1.614, "LDA": -1.958, "one-shot HSE06": -1.586, "methods_agree_on_the_sign": "yes"}, "change_from_the_undoped_film_in_the_top's_vacuum_over_the_bottom's_eV": {"r²SCAN+rVV10": -0.17, "r²SCAN": -0.17, "PBEsol": -0.16, "LDA": -0.16}, "the_film's_own_edges_eV": {"r²SCAN+rVV10": {"top": {"ionisation_energy": 5.61, "electron_affinity": 1.44}, "bottom": {"ionisation_energy": 6.87, "electron_affinity": 2.69}, "gap": 4.18}, "one-shot HSE06": {"top": {"ionisation_energy": 6.38, "electron_affinity": 1.18}, "bottom": {"ionisation_energy": 7.63, "electron_affinity": 2.43}, "gap": 5.2}}, "r²SCAN+rVV10_sites": [{"what": "Y", "depth_under_the_top_layer_A": -0.14, "coordination": 5.1, "bond_A": 2.246, "bader_charge_e": 2.25}, {"what": "H", "depth_under_the_top_layer_A": -2.13, "distances_to_those_before_A": [3.21]}]}, "in the middle": {"search": "PET-MAD relaxed 713 starts, of which 9 left the phase, and r²SCAN+rVV10 relaxed 4. Of PET-MAD's starts, 7 came from the forms that like dopants or hosts take. The others ended +0.18, +0.21 and +0.26 eV from this one.", "r²SCAN+rVV10_change_in_the_bonds_far_from_them_A": 0.13, "that_change_in_each_layer_from_the_top_A": [0.62, 0.49, 0.15, 0.04, 0.01, 0.01], "solution_energy_eV_per_Y": {"r²SCAN+rVV10": -0.224, "r²SCAN": -0.164, "PBEsol": -0.308, "LDA": -0.614, "one-shot HSE06": -0.045, "methods_agree_on_the_sign": "yes"}, "change_from_the_undoped_film_in_the_top's_vacuum_over_the_bottom's_eV": {"r²SCAN+rVV10": 1.52, "r²SCAN": 1.52, "PBEsol": 1.46, "LDA": 1.48}, "the_film's_own_edges_eV": {"r²SCAN+rVV10": {"top": {"ionisation_energy": 7.35, "electron_affinity": 2.8}, "bottom": {"ionisation_energy": 6.91, "electron_affinity": 2.36}, "gap": 4.55}, "one-shot HSE06": {"top": {"ionisation_energy": 8.11, "electron_affinity": 2.41}, "bottom": {"ionisation_energy": 7.67, "electron_affinity": 1.97}, "gap": 5.7}}, "r²SCAN+rVV10_sites": [{"what": "Y", "depth_under_the_top_layer_A": 5.19, "coordination": 5.7, "bond_A": 2.228, "bader_charge_e": 2.24}, {"what": "H", "depth_under_the_top_layer_A": 3.0, "distances_to_those_before_A": [3.78]}]}, "in the bottom layer": {"search": "PET-MAD relaxed 1018 starts, of which 0 left the phase, and r²SCAN+rVV10 relaxed 5. Of PET-MAD's starts, 2 came from the forms that like dopants or hosts take. The others ended +0.04, +0.04, +0.05 and +0.05 eV from this one.", "r²SCAN+rVV10_change_in_the_bonds_far_from_them_A": 0.01, "that_change_in_each_layer_from_the_top_A": [0.0, 0.01, 0.01, 0.04, 0.11, 0.23], "solution_energy_eV_per_Y": {"r²SCAN+rVV10": -1.386, "r²SCAN": -1.277, "PBEsol": -1.198, "LDA": -1.441, "one-shot HSE06": -1.125, "methods_agree_on_the_sign": "yes"}, "change_from_the_undoped_film_in_the_top's_vacuum_over_the_bottom's_eV": {"r²SCAN+rVV10": 0.56, "r²SCAN": 0.56, "PBEsol": 0.56, "LDA": 0.59}, "the_film's_own_edges_eV": {"r²SCAN+rVV10": {"top": {"ionisation_energy": 5.77, "electron_affinity": 1.65}, "bottom": {"ionisation_energy": 6.29, "electron_affinity": 2.17}, "gap": 4.13}, "one-shot HSE06": {"top": {"ionisation_energy": 6.52, "electron_affinity": 1.32}, "bottom": {"ionisation_energy": 7.04, "electron_affinity": 1.84}, "gap": 5.19}}, "r²SCAN+rVV10_sites": [{"what": "Y", "depth_under_the_top_layer_A": 12.63, "coordination": 4.8, "bond_A": 2.241, "bader_charge_e": 2.25}, {"what": "H", "depth_under_the_top_layer_A": 14.76, "distances_to_those_before_A": [4.76]}]}}, "r²SCAN+rVV10_structure_with_the_dopants_in_the_top_layer": {"cell_A": [[5.015, 0.0, 0.0], [0.0, 10.449, 0.0], [0.0, 0.0, 30.4]], "fractional_positions": {"H": "0.5022 0.1344 0.7693; 0.7792 0.8559 0.7687; 0.4732 0.5859 0.7680; 0.6858 0.4574 0.2435; 0.2998 0.1858 0.2307", "O": "0.8856 0.8979 0.7467; 0.5418 0.6451 0.7464; 0.4617 0.1121 0.7394; 0.5140 0.3857 0.7381; 0.9410 0.1867 0.6813; 0.0686 0.4308 0.6798; 0.9159 0.6767 0.6774; 0.0873 0.9426 0.6722; 0.5612 0.8749 0.6608; 0.4509 0.6153 0.6582; 0.4732 0.1242 0.6567; 0.5469 0.3704 0.6548; 0.0863 0.3156 0.5949; 0.9252 0.5662 0.5943; 0.0800 0.8149 0.5942; 0.9356 0.0676 0.5941; 0.5523 0.8819 0.5753; 0.4617 0.6328 0.5751; 0.5493 0.3829 0.5744; 0.4692 0.1337 0.5743; 0.0857 0.4394 0.5136; 0.9278 0.1878 0.5126; 0.0862 0.9375 0.5121; 0.9331 0.6872 0.5113; 0.5498 0.3706 0.4922; 0.4625 0.1194 0.4921; 0.4657 0.6220 0.4915; 0.5526 0.8705 0.4913; 0.0854 0.3149 0.4335; 0.9252 0.0629 0.4307; 0.9212 0.5628 0.4303; 0.0973 0.8110 0.4303; 0.5420 0.3832 0.4105; 0.4577 0.1300 0.4100; 0.4630 0.6325 0.4074; 0.5606 0.8816 0.4066; 0.8955 0.2030 0.3554; 0.0912 0.9391 0.3527; 0.9340 0.6902 0.3512; 0.0795 0.4446 0.3512; 0.4298 0.1294 0.3289; 0.5323 0.3716 0.3285; 0.5489 0.8774 0.3208; 0.4680 0.6238 0.3203; 0.8673 0.0592 0.2858; 0.0541 0.3090 0.2728; 0.1154 0.8245 0.2682; 0.9245 0.5737 0.2657; 0.5339 0.3982 0.2451; 0.4240 0.1251 0.2434", "Y": "0.2483 0.7697 0.7032", "Hf": "0.3075 0.2710 0.6975; 0.7071 0.5097 0.6974; 0.7560 0.0186 0.6957; 0.7379 0.7336 0.6181; 0.2663 0.4868 0.6153; 0.2790 0.9842 0.6151; 0.7434 0.2348 0.6146; 0.2757 0.7685 0.5331; 0.7356 0.5190 0.5330; 0.7399 0.0174 0.5329; 0.2765 0.2678 0.5328; 0.2687 0.4868 0.4519; 0.7355 0.2320 0.4507; 0.7462 0.7356 0.4500; 0.2740 0.9832 0.4498; 0.2594 0.2687 0.3713; 0.7196 0.5144 0.3685; 0.2973 0.7720 0.3667; 0.7354 0.0260 0.3654; 0.8027 0.7370 0.2925; 0.2317 0.9973 0.2889; 0.2333 0.4706 0.2878; 0.6989 0.2360 0.2861"}}, "notes_on_the_results": {"doubts": ["With the dopants in the middle, the bonds of a face's layer change by 0.62 Å, though the film passes our mark, so the values that count from it include that rearrangement."]}, "run_times": ["a crystal's r²SCAN+rVV10 relaxation in VASP, with steps from PET-MAD (12 atoms): 430 s on 8 vCPUs (AMD EPYC).", "a search of the faces with the learned potential PET-MAD, 4 runs (36 to 78 atoms): 380 to 760 s each on 16 vCPUs (AMD EPYC, Intel Xeon).", "a film's r²SCAN+rVV10 relaxation in VASP, with steps from PET-MAD, 15 runs (78 to 79 atoms): 881 to 1,952 s each on 16 vCPUs (AMD EPYC, Intel Xeon).", "a search of the dopants' sites with the learned potential PET-MAD, 16 runs (79 atoms): 252 to 716 s each on 32 vCPUs (AMD EPYC, Intel Xeon).", "a search of the dopants' sites with the learned potential PET-MAD, 7 runs (79 atoms): 28 to 148 s each on 8 vCPUs (AMD EPYC, Intel Xeon).", "a film's single points in VASP, in r²SCAN+rVV10, r²SCAN, PBEsol and the LDA, with Bader's charges by critic2, 4 runs (78 to 79 atoms): 1,553 to 2,133 s each on 16 vCPUs (AMD EPYC).", "a film's one-shot HSE06 single point in VASP, after one in r²SCAN+rVV10, 4 runs (78 to 79 atoms): 570 to 1,002 s each on 32 vCPUs (AMD EPYC).", "a crystal's single points in VASP, in r²SCAN+rVV10, r²SCAN, PBEsol and the LDA, with Bader's charges by critic2 (24 atoms): 327 s on 8 vCPUs (AMD EPYC).", "a crystal's one-shot HSE06 single point in VASP, after one in r²SCAN+rVV10, 2 runs (12 to 24 atoms): 135 to 200 s each on 8 vCPUs (AMD EPYC).", "a crystal's r²SCAN+rVV10 relaxation in VASP, with steps from PET-MAD (40 atoms): 1,171 s on 32 vCPUs (AMD EPYC).", "a crystal's single points in VASP, in r²SCAN+rVV10, r²SCAN, PBEsol and the LDA, with Bader's charges by critic2 (40 atoms): 1,337 s on 32 vCPUs (AMD EPYC).", "a crystal's one-shot HSE06 single point in VASP, after one in r²SCAN+rVV10 (40 atoms): 751 s on 16 vCPUs (AMD EPYC).", "a crystal's r²SCAN+rVV10 relaxation in VASP, with steps from PET-MAD (12 atoms): 473 s on 16 vCPUs (AMD EPYC).", "a crystal's single points in VASP, in r²SCAN+rVV10, r²SCAN, PBEsol and the LDA, with Bader's charges by critic2 (12 atoms): 176 s on 16 vCPUs (AMD EPYC).", "a molecule's r²SCAN+rVV10 relaxation in VASP, and its single points in the other functionals (3 atoms): 457 s on 16 vCPUs (AMD EPYC)."]}